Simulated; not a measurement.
{"formula": "ZrS2", "space_group": "P-3m1", "property": "the optical frequencies, with the atoms that move in each", "method": {"name": "lattice dynamics at Γ, starting from the crystal as relaxed in r²SCAN0", "program": "our DFT code", "run_in": "r²SCAN0", "as_run": ["Our DFT code calculated the vibrations at Γ by perturbation theory in r²SCAN0, for the relaxed crystal."], "in_general": "The harmonic frequencies at the zone centre of the primitive cell are calculated in the ground state's own method and magnetic order, for a metal or an insulator. They leave out the longitudinal shift, anharmonicity and the rest of the zone, so they can't show that a crystal is stable. Against 15 or more crystals' measurements, r²SCAN's and HSE06's highest frequency was typically 2 or 3% off, more if soft. Our DFT code gives the force constants, or VASP the forces on displaced atoms, from which our own scripts take them. The scripts impose the crystal's symmetry and the acoustic sum rule, and find the modes."}, "notes": ["Our DFT code calculated the vibrations at Γ by perturbation theory in r²SCAN0, for the relaxed crystal."], "structure": {"cell": {"a": 3.683, "c": 6.113}, "sites": [["Zr", "1a", 0, 0, 0], ["S", "2d", "1/3", "2/3", 0.2336]], "relaxed_in": "r²SCAN0", "starting_structure": "a calculated one from the Materials Project"}, "values": {"lowest_optical_vibration_at_Γ_in_cm⁻¹": 166, "highest_vibration_at_Γ_without_the_longitudinal_shift_in_cm⁻¹": 344}, "notes_on_the_results": {"notes": ["Optical vibrations at Γ in cm⁻¹, each with the element that has the largest share of its kinetic energy: 166 (×2, 59% S), 259 (×2, 100% S), 325 (100% S), 344 (59% S). In a polar crystal these are the transverse frequencies.", "Each element's frequency in cm⁻¹, if one of its atoms moved in every primitive cell, all in step, with the other atoms held, as a root mean square over sites and directions: Zr 155 and S 239. That leaves out the forces between an atom and its own copies, the nearest 3.7 Å away, so an atom that moved alone could be far faster. The root mean square of all the frequencies at Γ, with the three acoustic ones as zero, is 214 cm⁻¹."]}, "run_times": {"this_calculation": ["Our DFT code, r²SCAN0 DFPT Γ-point phonons with their ground state (3 atoms, 243 k-points): 1.7 min on 16 vCPUs (Intel Xeon)."]}}